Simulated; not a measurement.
{"formula": "LaCoPd2Ga4", "space_group": "R-3m", "property": "electric field gradients and quadrupole couplings", "method": {"name": "r²SCAN", "program": "our DFT code", "known_error": "In our tests on 74 crystals, none a known magnet or with a U, 83 quadrupole couplings lay typically 10% from the measured ones, but small ones can be far off, and in four salts with nearly degenerate d orbitals Fe's Mössbauer splittings were mostly 1.6 to 3 times too large."}, "notes": ["The gradients are for atoms at rest. Vzz is the tensor's principal value of largest size. A coupling is the size of eQVzz/h, for the isotope's tabulated quadrupole moment Q (Stone, IAEA, INDC(NDS)-0833, 2021). A site's number counts its element's sites in the structure's order.", "The gradient at Pd is what is left of large parts that cancel. In our repeats of gradients over 0.3 × 10²¹ V/m² that passed our other checks, our DFT code's and VASP's sizes differed by over a quarter at 3 of 36 sites of Pd and 12 of 55 of Pt.", "The gradients are those of the magnetic state, whose order, uneven filling of the orbitals or slight distortion can give a site a gradient or an asymmetry that the structure's symmetry forbids. Where it makes a site's atoms differ, the largest is given. An NQR line leaves out the hyperfine field of that order, which would split it.", "The remaining notes are on the crystal's structure and ground state.", "r²SCAN puts the magnetic metals Cr, Fe and Co too low in energy beside many of their compounds, so one that has been made can seem unstable, most of all where that element is among its competing phases.", "r²SCAN can give a metal moments that are too large, or that the real one lacks, and can choose the wrong order."], "caution": "Some of these results are doubtful; see the notes after them.", "structure": {"cell": {"a": 4.24, "c": 26.858}, "sites": [["La", "3a", 0, 0, 0], ["Co", "3b", 0, 0, 0.5], ["Pd", "6c", 0, 0, 0.2321], ["Ga", "6c", 0, 0, 0.1346], ["Ga", "6c", 0, 0, 0.4062]], "relaxed_in": "r²SCAN", "starting_structure": "a calculated one from the Alexandria database"}, "values": {"sites": {"La": {"Vzz_1e21_V_per_m2": 5.88, "asymmetry": 0.02, "isotope": "139La", "quadrupole_coupling_size_MHz": 29.3, "highest_NQR_line_MHz": 6.27}, "Co": {"Vzz_1e21_V_per_m2": 0.83, "asymmetry": 0.11, "isotope": "59Co", "quadrupole_coupling_size_MHz": 8.44, "highest_NQR_line_MHz": 1.81}, "Pd": {"Vzz_1e21_V_per_m2": -0.32, "asymmetry": 0.46, "isotope": "105Pd", "quadrupole_coupling_size_MHz": 5.09, "highest_NQR_line_MHz": 1.47}, "Ga1": {"Vzz_1e21_V_per_m2": 3.61, "asymmetry": 0.11, "Vzz_axis": "along c (towards a neighbouring Pd)", "isotope": "69Ga", "quadrupole_coupling_size_MHz": 14.9, "highest_NQR_line_MHz": 7.48}, "Ga2": {"Vzz_1e21_V_per_m2": -2.42, "asymmetry": 0.04, "Vzz_axis": "along c (towards a neighbouring Co)", "isotope": "69Ga", "quadrupole_coupling_size_MHz": 9.99, "highest_NQR_line_MHz": 5.0}}}, "ground_state": {"method": "r²SCAN", "program": "our DFT code", "energy_above_hull_meV_per_atom": 92, "magnetic_order": "antiferromagnetic"}, "notes_on_the_results": {"notes": ["By Löwdin's projections, Ga1's p orbital along the axis of Vzz holds 0.71 electrons, and the two across it 0.79 each on average; Ga2's p orbital along the axis of Vzz holds 0.81 electrons, and the two across it 0.74 each on average. These counts move charge from anions to cations, so they compare only between sites with like neighbours, and to about 0.03 electron. In our tests an imbalance of under 0.2 electron followed the gradient poorly.", "At La, Co and Pd, a coarser mesh of k-points may change the gradient by up to a quarter, or by 0.04 × 10²¹ V/m² where it is small.", "The remaining notes are on the crystal's structure and ground state.", "In its magnetic order, a distortion strains the crystal by up to 0.5% and shifts atoms by up to 0.01 Å, which is averaged out in the structure that is given."]}, "run_times": {"this_property": ["Our DFT code, r²SCAN single point with electric field gradients, 2 runs (16 atoms, spin-polarised): 47 s (360 k-points) and 61 s (756 k-points) on 16 vCPUs (AMD EPYC).", "Our DFT code, r²SCAN single point (16 atoms, 360 k-points, spin-polarised): 60 s on 16 vCPUs (AMD EPYC).", "Together these used 45 vCPU-minutes."]}}